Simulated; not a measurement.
{"formula": "BiCrSe2", "space_group": "R-3m", "property": "magnetocrystalline anisotropy and orbital moments", "method": {"name": "r²SCAN with spin–orbit coupling, in the projected form, by second variation, summed by tetrahedra", "program": "dft", "known_error": "On 20 ferromagnetic metals in our tests, given their measured structures and orders, it had the measured easy direction for 16 and the anisotropy constant within a factor of two for 10, but another order can reverse its sign. r²SCAN has no unique form for spins that can tilt. On 60 random magnets with small cells, in the DFT code but with smearing, older PAW data and coarser k-meshes, the spin–orbit part in its multicollinear form, which we trust less, differed from the projected form's by a median of 21%, and had the other sign for 6. In the projected form, second variation came within 10% of self-consistent runs for 56 of the 58 of those that had both."}, "notes": ["These values belong to the calculated collinear order, which may well not be the real one, and another order would have others.", "With so heavy an element, second variation can be a third off a self-consistent result.", "The anisotropy is for 0 K, and includes the dipolar energy. We haven't tested the orbital moments against measurements.", "The remaining notes are on the crystal's structure and ground state.", "Without a U, r²SCAN+rVV10 can turn an insulating sulfide or selenide with moments into a metal, as r²SCAN did GaV₄S₈ in our tests, though most such metals had no gap in HSE06 either.", "r²SCAN+rVV10 can give a metal moments that are too large, or that the real one lacks, and can choose the wrong order."], "caution": "The crystal's structure or ground state is in some doubt; see the notes after the results.", "structure": {"cell": {"a": 3.628, "c": 25.661}, "sites": [["Bi", "3a", 0, 0, 0], ["Cr", "3b", 0, 0, 0.5], ["Se", "6c", 0, 0, 0.113]], "relaxed_in": "r²SCAN+rVV10", "starting_structure": "a calculated one from the Alexandria database"}, "values": {"anisotropy_constant_MJ_per_m3": 0.8, "anisotropy_energy_meV_per_magnetic_atom": 0.49, "easy_axis": "c", "direction_is_clear_of_the_k_point_error": true, "orbital_moments_μB": {"spins along c": {"Cr": 0.002, "Se": 0.01}, "spins along a": {"Cr": -0.005, "Se": 0.007}}}, "ground_state": {"method": "r²SCAN+rVV10", "program": "dft", "energy_above_hull_meV_per_atom": 16, "magnetic_order": "antiferromagnetic", "kind_of_order_is_decided_in_this_method": false}, "notes_on_the_results": {"notes": ["In the calculated order, spins are parallel out to 7.26 Å, and opposed in all of the Cr–Cr pairs at 8.81 Å and in all at 9.52 Å. The real crystal's pattern can be another.", "Spin–orbit coupling is added to the collinear state by second variation. In r²SCAN the spin moments within atomic spheres are Cr ±2.84, Se ±0.08 μB.", "The easy axis is c. Spins at right angles to it, along a, cost 0.49 meV per magnetic atom more, so K = 0.80 MJ/m³, to within about 0.03 from the k-points and how they are summed.", "In meV per magnetic atom, the energy along a less that along c is made of +0.60 from spin–orbit coupling in second variation with smearing, −0.02 from removing the smearing and −0.08 from the dipolar fields between the atoms (without a sample's shape). Half the change in each element's spin–orbit energy is Bi +0.11, Cr −0.04, Se +0.40. That splits what two elements cause together equally between them, and would add up to the first part if second order were exact.", "Orbital moments are means over a site's atoms, projected on orthogonalised (Löwdin) atomic orbitals, in second variation, and positive where parallel to the atom's spin.", "The dipolar part is summed over the spin density of the run without spin–orbit coupling. It leaves out each atom's field on itself, taking an atom to be all the points that lie nearest to it.", "In its projected form, r²SCAN sees the spin density only along the direction that is being tested, so a tilt of the spins away from that direction has no exchange field.", "The finest k-mesh has 5,400 points. The directions' energies are summed on it by tetrahedra, which have no smearing but converge more slowly with the k-mesh. The density, the spin and orbital moments and the elements' shares have a Gaussian smearing of 0.1 eV. The PAW data and the cutoff, of 528 eV, are the defaults of the DFT code.", "The remaining notes are on the crystal's structure and ground state.", "The magnetic order is undecided, since the lowest states are too close to rank with confidence."]}, "run_times": {"this_property": ["r²SCAN single point (8 atoms, 200 k-points, spin-polarised): 25 s on 4 vCPUs (Intel Xeon).", "NumPy and SciPy, dipolar sum over the spin density: 6 s on 4 vCPUs (Intel Xeon).", "r²SCAN single point with force-theorem magnetic anisotropy, continued from the converged state, 3 runs (8 atoms, 200 k-points, spin-polarised): from 88 s to 7.5 min (5,400-point k-mesh for the non-self-consistent bands) on 4 vCPUs (Intel Xeon), summing to 13 min.", "Together these used 55 vCPU-minutes."]}}